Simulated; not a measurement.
{"material": "AuGa₂ on AlN(0001)", "family": "contacts to nitride semiconductors", "design": {"semiconductor": "AlN", "face": "(0001)", "contact": "AuGa2"}, "name": "AuGa₂ on AlN(0001)", "semiconductor": "AlN", "semiconductor_face": "(0001)", "contact": "AuGa2", "contact_structure": "fluorite type", "contact_space_group": "Fm-3m", "spin": "none, so any magnetic order is left out", "terminating_element": null, "segregated_element": null, "method": "Periodic cells of alternating semiconductor and contact, each with two interfaces and its own orientation of the contact, which takes the strain. The learned potential PET-MAD chose each cell's endings and arrangement. Our DFT code then relaxed all but the semiconductor's middle in r²SCAN (PAW, 480 eV). A barrier joins r²SCAN's Fermi level to the bulk's HSE06 band edges through the electrostatic potential in that middle, with spin–orbit coupling in the valence edge. It is the named face's, and the interface energy is the mean of that face's and the opposite one's. The interface energy is against the bulk semiconductor and the strained contact, whose strain energy is the learned potential's, at the chemical potentials given, which are in the middle of any range that is left free, and against the pure element for any added atoms. That with no reservoir has each cell at the potentials that favour it least, of those that the two crystals allow. A relaxation has settled once its forces are under 0.12 eV/Å and the next step promises under 0.03 eV, or once they are under 0.35 eV/Å and two steps have gained under 0.03 eV.", "check_against_measurements": {"summary": "This method failed its comparison with measurements on such contacts. Against published electron barriers of 13 contacts on GaN and AlN, it was 1.16 eV off (root mean square), though studies of n-type and p-type layers differ by more than that among themselves. Within one study, the difference between two contacts was 1.00 eV off, which is worse than the 0.42 eV of predicting none. AlGaN₂, BN, most compounds and interface energies are unchecked. That comparison came before the search was made to favour stoichiometric faces, and a rerun of most of its cases was still worse than predicting none. The calculated gaps of GaN and AlN are 3.15 and 5.61 eV, against a measured 3.43 (Liu et al., MRS Proceedings) and 6.02 (Physical Review B 82, 075208, 2010). So these values are this method's, and aren't known to be a real contact's.", "properties": {}}, "notes": ["with one cell, the barrier is that of the arrangement found, and another search could give a different one", "on this polar face the barrier is rough, as the potential's slope in the semiconductor's middle is followed in a straight line to the face", "every interface is clean and at 0 K; the search lets the outer 3 to 4 Å of each crystal mix, which for a reactive metal can take up most or all of the contact, as that may be only 11 Å thick", "the search is short and can miss the lowest arrangement, and the barriers have no image lowering or band bending", "the k-mesh is shifted to leave out the zone's centre, so states at a band's very edge aren't sampled; a negative barrier means that the Fermi level lies in the band, and its size is rough", "VASP supplied the band edges' small steps from the k-mesh to the true extrema, and the spin–orbit shift", "in choosing the cells, any more or less N than a stoichiometric face has was priced at whichever end of the semiconductor's range of chemical potentials favours it least", "the search could add or remove outer atoms, so the element that meets the contact needn't be the one that usually ends this face"], "electron_barrier_eV": 2.32, "hole_barrier_eV": 3.29, "hse06_band_gap_eV": 5.61, "interface_energy_J_per_m2": 1.62, "interface_energy_with_no_reservoir_J_per_m2": 1.62, "values_are": "means over the cells", "cells_without_a_result": 0, "barrier_standard_error_eV": 0.27, "barrier_standard_error_is": "from the 0.27 eV by which such a contact's cells usually scatter", "chemical_potentials_against_the_elements_eV": {"Al": -1.63, "N": -1.63, "Au": -0.34, "Ga": -0.17}, "cells": [{"contact_face": "(111)", "contact_strains_percent": [-4.7, -4.7], "area_angstrom2": 58.5, "formula": "Al63Au15Ga30N63", "electron_barrier_eV": 2.32, "hole_barrier_eV": 3.29, "interface_energy_J_per_m2": 1.62, "rough_electron_barrier_at_the_opposite_face_eV": 2.62, "k_mesh": [4, 4, 1], "largest_force_eV_per_angstrom": 0.062, "relaxation_settled": true, "thickest_mixed_layer_angstrom": 0.0, "contact_atoms": 45, "contact_atoms_over_3.6_angstrom_from_the_semiconductors": 32, "structure_from_the_learned_potential": {"lattice_angstrom": [[-1.553, 8.069, 0.0], [-6.212, -5.38, 0.0], [0.911, 2.971, 37.1]], "species": ["Au", "Au", "Au", "Au", "Ga", "Ga", "Ga", "Ga", "Ga", "Ga", "Ga", "N", "N", "N", "N", "N", "N", "N", "Al", "Al", "Al", "Al", "Al", "Al", "Al", "N", "N", "N", "N", "N", "N", "N", "Al", "Al", "Al", "Al", "Al", "Al", "Al", "N", "N", "N", "N", "N", "N", "N", "Al", "Al", "Al", "Al", "Al", "Al", "Al", "N", "N", "N", "N", "N", "N", "N", "Al", "Al", "Al", "Al", "Al", "Al", "Al", "N", "N", "N", "N", "N", "N", "N", "Al", "Al", "Al", "Al", "Al", "Al", "Al", "N", "N", "N", "N", "N", "N", "N", "Al", "Al", "Al", "Al", "Al", "Al", "Al", "N", "N", "N", "N", "N", "N", "N", "Al", "Al", "Al", "Al", "Al", "Al", "Al", "N", "N", "N", "N", "N", "N", "N", "Al", "Al", "Al", "Al", "Al", "Al", "Al", "N", "N", "N", "N", "N", "N", "N", "Al", "Al", "Al", "Al", "Al", "Al", "Al", "Au", "Au", "Ga", "Ga", "Ga", "Au", "Ga", "Ga", "Ga", "Ga", "Au", "Au", "Au", "Au", "Ga", "Ga", "Ga", "Ga", "Ga", "Ga", "Ga", "Ga", "Au", "Au", "Au", "Au", "Ga", "Ga", "Ga", "Ga", "Ga", "Ga", "Ga", "Ga"], "cartesian_positions_angstrom": [[-1.435, 0.882, -13.899], [-4.778, 4.368, -14.08], [-1.82, 4.731, -13.877], [-4.373, 0.936, -14.069], [-6.074, -0.07, -12.278], [-1.121, 2.797, -12.287], [-5.121, 2.642, -12.244], [-4.683, -2.535, -12.222], [-1.471, 7.866, -12.171], [-3.072, -0.244, -12.19], [-3.354, 5.618, -12.143], [-1.525, 2.705, -10.341], [-4.682, 2.68, -10.314], [-6.198, -0.003, -10.298], [-3.105, 0.012, -10.245], [-3.125, 5.369, -10.224], [-4.64, -2.698, -10.233], [-0.024, -0.019, -10.201], [-3.097, 1.814, -9.734], [-1.548, 4.484, -9.693], [-4.666, 4.459, -9.649], [-6.218, 1.778, -9.644], [-6.208, -3.592, -9.66], [-4.654, -0.897, -9.647], [-1.569, -0.896, -9.614], [-3.102, 1.806, -7.824], [-1.549, 4.484, -7.802], [-4.66, 4.47, -7.77], [-6.207, 1.784, -7.769], [-6.216, -3.585, -7.777], [-4.66, -0.894, -7.77], [-1.56, -0.901, -7.747], [-1.556, 2.692, -7.177], [-3.11, 0.014, -7.171], [-4.652, 2.682, -7.166], [-4.659, -2.692, -7.167], [-3.106, 5.371, -7.165], [-6.215, -0.006, -7.16], [-7.764, 2.69, -7.164], [-4.658, -2.69, -5.278], [-6.215, -0.003, -5.275], [-3.108, 0.006, -5.281], [-4.657, 2.685, -5.279], [0.002, 0.0, -5.277], [-1.556, 2.69, -5.286], [-3.105, 5.375, -5.277], [-6.213, -3.586, -4.676], [-1.555, 4.48, -4.672], [-4.658, -0.897, -4.675], [-6.212, 1.792, -4.674], [-1.554, -0.897, -4.678], [-3.105, 1.794, -4.671], [-4.66, 4.48, -4.675], [-6.212, -3.586, -2.781], [-1.553, 4.483, -2.781], [-4.659, -0.897, -2.781], [-6.212, 1.793, -2.781], [-1.553, -0.897, -2.781], [-3.106, 1.793, -2.781], [-4.659, 4.483, -2.781], [-4.659, -2.69, -2.193], [-6.212, 0.0, -2.193], [-3.106, 0.0, -2.193], [-4.659, 2.69, -2.193], [0.0, 0.0, -2.193], [-1.553, 2.69, -2.193], [-3.106, 5.38, -2.193], [-4.659, -2.69, -0.294], [-6.212, 0.0, -0.294], [-3.106, 0.0, -0.294], [-4.659, 2.69, -0.294], [0.0, 0.0, -0.294], [-1.553, 2.69, -0.294], [-3.106, 5.38, -0.294], [-6.212, -3.586, 0.294], [-1.553, 4.483, 0.294], [-4.659, -0.897, 0.294], [-6.212, 1.793, 0.294], [-1.553, -0.897, 0.294], [-3.106, 1.793, 0.294], [-4.659, 4.483, 0.294], [-6.212, -3.586, 2.193], [-1.553, 4.483, 2.193], [-4.659, -0.897, 2.193], [-6.212, 1.793, 2.193], [-1.553, -0.897, 2.193], [-3.106, 1.793, 2.193], [-4.659, 4.483, 2.193], [-4.659, -2.69, 2.781], [-6.212, 0.0, 2.781], [-3.106, 0.0, 2.781], [-4.659, 2.69, 2.781], [0.0, 0.0, 2.781], [-1.553, 2.69, 2.781], [-3.106, 5.38, 2.781], [-4.656, -2.689, 4.689], [-6.208, -0.002, 4.691], [-3.106, 0.005, 4.692], [-4.655, 2.689, 4.692], [0.002, 0.002, 4.695], [-1.559, 2.689, 4.692], [-3.111, 5.376, 4.693], [-6.213, -3.577, 5.255], [-1.553, 4.483, 5.254], [-4.653, -0.898, 5.262], [-6.205, 1.792, 5.253], [-1.556, -0.898, 5.251], [-3.108, 1.794, 5.275], [-4.665, 4.478, 5.267], [-1.555, -0.902, 7.163], [-1.548, 4.486, 7.167], [-6.202, 1.792, 7.169], [-6.216, -3.566, 7.17], [-4.644, -0.9, 7.182], [-4.671, 4.475, 7.196], [-3.112, 1.796, 7.215], [-6.21, -5.369, 7.676], [-3.105, 5.372, 7.714], [-6.2, -0.002, 7.716], [-1.553, 2.706, 7.75], [-4.666, -2.684, 7.757], [-3.094, -0.008, 7.751], [-4.673, 2.688, 7.768], [-6.209, -5.35, 9.568], [-3.109, 5.356, 9.631], [-6.173, -0.003, 9.632], [-1.564, 2.727, 9.685], [-4.68, -2.678, 9.709], [-3.055, -0.026, 9.699], [-4.704, 2.68, 9.751], [-6.287, 1.77, 10.22], [-1.477, -0.926, 10.204], [-6.24, -3.586, 10.246], [-4.668, 4.502, 10.256], [-3.11, 1.788, 10.236], [-1.529, 4.539, 10.26], [-4.637, -0.885, 10.285], [-1.619, 6.365, 12.343], [-0.208, 1.06, 12.689], [-4.495, 5.349, 12.765], [-6.802, -1.598, 12.844], [-2.821, 1.782, 12.769], [-4.422, -0.381, 12.785], [-1.92, -0.549, 14.14], [-6.037, 0.976, 14.411], [-5.14, -3.079, 14.543], [-2.772, 3.644, 14.529], [-7.551, 2.726, 15.518], [-4.328, 5.402, 15.471], [-6.699, -1.294, 15.608], [-3.554, 1.226, 15.295], [-4.351, -0.898, 16.546], [-1.304, 1.82, 16.586], [-5.12, 3.068, 16.367], [-2.047, 5.862, 16.622], [-7.55, 2.683, 18.195], [-4.361, 5.397, 18.135], [-6.74, -1.319, 18.258], [-3.547, 1.312, 18.004], [-2.103, 5.829, 19.312], [-5.114, 3.057, 18.957], [-1.34, 1.783, 19.31], [-4.351, -0.805, 19.181], [-5.065, -3.119, 19.919], [-2.106, -0.433, 20.438], [-5.923, 0.949, 20.372], [-2.914, 3.517, 20.407], [-1.956, 5.721, 21.908], [-5.467, 3.337, 21.587], [-0.571, 1.646, 21.884], [-4.605, -1.053, 21.84]]}, "structure_relaxed_in_r2scan": {"lattice_angstrom": [[-1.553, 8.069, 0.0], [-6.212, -5.38, 0.0], [0.83, 2.998, 37.103]], "species": ["Au", "Au", "Au", "Au", "Ga", "Ga", "Ga", "Ga", "Ga", "Ga", "Ga", "N", "N", "N", "N", "N", "N", "N", "Al", "Al", "Al", "Al", "Al", "Al", "Al", "N", "N", "N", "N", "N", "N", "N", "Al", "Al", "Al", "Al", "Al", "Al", "Al", "N", "N", "N", "N", "N", "N", "N", "Al", "Al", "Al", "Al", "Al", "Al", "Al", "N", "N", "N", "N", "N", "N", "N", "Al", "Al", "Al", "Al", "Al", "Al", "Al", "N", "N", "N", "N", "N", "N", "N", "Al", "Al", "Al", "Al", "Al", "Al", "Al", "N", "N", "N", "N", "N", "N", "N", "Al", "Al", "Al", "Al", "Al", "Al", "Al", "N", "N", "N", "N", "N", "N", "N", "Al", "Al", "Al", "Al", "Al", "Al", "Al", "N", "N", "N", "N", "N", "N", "N", "Al", "Al", "Al", "Al", "Al", "Al", "Al", "N", "N", "N", "N", "N", "N", "N", "Al", "Al", "Al", "Al", "Al", "Al", "Al", "Au", "Au", "Ga", "Ga", "Ga", "Au", "Ga", "Ga", "Ga", "Ga", "Au", "Au", "Au", "Au", "Ga", "Ga", "Ga", "Ga", "Ga", "Ga", "Ga", "Ga", "Au", "Au", "Au", "Au", "Ga", "Ga", "Ga", "Ga", "Ga", "Ga", "Ga", "Ga"], "cartesian_positions_angstrom": [[-1.418, 0.849, -13.86], [-4.752, 4.34, -14.094], [-1.819, 4.741, -13.82], [-4.342, 0.941, -14.019], [-6.052, -0.064, -12.282], [-1.007, 2.775, -12.292], [-5.17, 2.668, -12.23], [-4.635, -2.521, -12.201], [-1.465, 7.853, -12.144], [-3.064, -0.249, -12.166], [-3.403, 5.601, -12.135], [-1.519, 2.705, -10.333], [-4.681, 2.684, -10.284], [-6.196, -0.001, -10.265], [-3.108, 0.014, -10.208], [-3.13, 5.37, -10.202], [-4.641, -2.693, -10.175], [-0.024, -0.02, -10.158], [-3.093, 1.821, -9.743], [-1.548, 4.483, -9.706], [-4.669, 4.459, -9.639], [-6.214, 1.778, -9.643], [-6.209, -3.59, -9.657], [-4.657, -0.894, -9.636], [-1.571, -0.898, -9.611], [-3.1, 1.809, -7.804], [-1.551, 4.485, -7.787], [-4.66, 4.469, -7.742], [-6.208, 1.786, -7.748], [-6.219, -3.583, -7.754], [-4.661, -0.89, -7.742], [-1.563, -0.902, -7.726], [-1.557, 2.696, -7.18], [-3.109, 0.018, -7.175], [-4.651, 2.681, -7.169], [-4.66, -2.69, -7.172], [-3.106, 5.37, -7.168], [-6.218, -0.005, -7.164], [-7.766, 2.691, -7.171], [-4.659, -2.689, -5.269], [-6.217, -0.002, -5.266], [-3.108, 0.008, -5.271], [-4.657, 2.685, -5.269], [0.001, 0.002, -5.269], [-1.556, 2.692, -5.276], [-3.105, 5.376, -5.267], [-6.213, -3.585, -4.684], [-1.555, 4.482, -4.678], [-4.659, -0.895, -4.684], [-6.213, 1.792, -4.682], [-1.554, -0.896, -4.687], [-3.105, 1.795, -4.678], [-4.66, 4.481, -4.683], [-6.212, -3.586, -2.781], [-1.553, 4.483, -2.781], [-4.659, -0.897, -2.781], [-6.212, 1.793, -2.781], [-1.553, -0.897, -2.781], [-3.106, 1.793, -2.781], [-4.659, 4.483, -2.781], [-4.659, -2.69, -2.193], [-6.212, 0.0, -2.193], [-3.106, 0.0, -2.193], [-4.659, 2.69, -2.193], [0.0, 0.0, -2.193], [-1.553, 2.69, -2.193], [-3.106, 5.38, -2.193], [-4.659, -2.69, -0.294], [-6.212, 0.0, -0.294], [-3.106, 0.0, -0.294], [-4.659, 2.69, -0.294], [0.0, 0.0, -0.294], [-1.553, 2.69, -0.294], [-3.106, 5.38, -0.294], [-6.212, -3.586, 0.294], [-1.553, 4.483, 0.294], [-4.659, -0.897, 0.294], [-6.212, 1.793, 0.294], [-1.553, -0.897, 0.294], [-3.106, 1.793, 0.294], [-4.659, 4.483, 0.294], [-6.212, -3.586, 2.193], [-1.553, 4.483, 2.193], [-4.659, -0.897, 2.193], [-6.212, 1.793, 2.193], [-1.553, -0.897, 2.193], [-3.106, 1.793, 2.193], [-4.659, 4.483, 2.193], [-4.659, -2.69, 2.781], [-6.212, 0.0, 2.781], [-3.106, 0.0, 2.781], [-4.659, 2.69, 2.781], [0.0, 0.0, 2.781], [-1.553, 2.69, 2.781], [-3.106, 5.38, 2.781], [-4.652, -2.688, 4.682], [-6.205, -0.002, 4.682], [-3.103, 0.005, 4.682], [-4.652, 2.692, 4.682], [0.005, 0.002, 4.686], [-1.556, 2.691, 4.684], [-3.106, 5.378, 4.683], [-6.209, -3.576, 5.262], [-1.549, 4.485, 5.267], [-4.649, -0.896, 5.272], [-6.2, 1.793, 5.262], [-1.554, -0.898, 5.261], [-3.106, 1.794, 5.284], [-4.657, 4.48, 5.278], [-1.55, -0.903, 7.156], [-1.541, 4.49, 7.166], [-6.195, 1.793, 7.158], [-6.21, -3.565, 7.16], [-4.638, -0.897, 7.175], [-4.657, 4.478, 7.19], [-3.108, 1.794, 7.201], [-6.204, -5.371, 7.693], [-3.094, 5.377, 7.755], [-6.191, 0.001, 7.748], [-1.551, 2.704, 7.766], [-4.656, -2.684, 7.774], [-3.085, -0.009, 7.778], [-4.666, 2.691, 7.796], [-6.199, -5.352, 9.555], [-3.088, 5.365, 9.659], [-6.16, 0.002, 9.642], [-1.565, 2.719, 9.67], [-4.666, -2.68, 9.69], [-3.05, -0.025, 9.7], [-4.692, 2.691, 9.739], [-6.28, 1.784, 10.262], [-1.458, -0.907, 10.25], [-6.229, -3.589, 10.236], [-4.655, 4.508, 10.295], [-3.108, 1.79, 10.272], [-1.507, 4.522, 10.293], [-4.629, -0.891, 10.3], [-1.488, 6.465, 12.36], [-0.263, 1.122, 12.64], [-4.597, 5.225, 12.755], [-6.928, -1.574, 12.786], [-2.982, 1.67, 12.766], [-4.466, -0.557, 12.82], [-1.94, -0.564, 14.036], [-5.997, 0.983, 14.436], [-5.171, -3.123, 14.553], [-2.84, 3.628, 14.392], [-7.593, 2.704, 15.497], [-4.343, 5.426, 15.402], [-6.758, -1.3, 15.522], [-3.553, 1.224, 15.298], [-4.398, -0.912, 16.529], [-1.333, 1.82, 16.606], [-5.13, 3.107, 16.342], [-2.08, 5.869, 16.616], [-7.589, 2.683, 18.154], [-4.386, 5.391, 18.088], [-6.781, -1.343, 18.167], [-3.589, 1.29, 18.025], [-2.129, 5.821, 19.323], [-5.152, 3.085, 18.914], [-1.366, 1.8, 19.325], [-4.419, -0.858, 19.145], [-5.069, -3.161, 20.031], [-2.202, -0.455, 20.42], [-5.92, 0.95, 20.336], [-2.998, 3.512, 20.48], [-1.945, 5.742, 21.915], [-5.47, 3.206, 21.619], [-0.711, 1.619, 21.905], [-4.663, -1.094, 21.863]]}}], "run_times": ["structure search with the learned potential PET-MAD (171 atoms): 719 s on 16 vCPUs (AMD EPYC).", "r²SCAN relaxation in our DFT code (171 atoms): 292 s on 16 vCPUs (Intel Xeon).", "r²SCAN single point in our DFT code (171 atoms): 822 s on 16 vCPUs (Intel Xeon)."]}